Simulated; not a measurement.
{"formula": "Ba2B2O5", "space_group": "P2_1/c", "property": "electric field gradients and quadrupole couplings", "method": {"name": "r²SCAN", "program": "dft", "known_error": "In our tests on 74 crystals, 83 quadrupole couplings of various elements lay typically 10% from the measured ones, and within 25% four times in five, though small ones can be far off."}, "notes": ["The gradients are for atoms at rest. Vzz is the tensor's principal value of largest size. A coupling is the size of eQVzz/h, for the isotope's tabulated quadrupole moment Q (Stone, IAEA, INDC(NDS)-0833, 2021). A site's number counts its element's sites in the structure's order.", "The remaining notes are on the crystal's structure and ground state.", "The gap in r²SCAN is typically 20 to 30% too narrow, by our tests."], "caution": "Some of these results are doubtful; see the notes after them.", "structure": {"cell": {"a": 10.316, "b": 4.36, "c": 12.827, "beta": 102.1}, "sites": [["Ba", "4e", 0.0733, 0.2242, 0.1583], ["Ba", "4e", 0.4108, 0.7047, 0.112], ["B", "4e", 0.2076, 0.1944, 0.4391], ["B", "4e", 0.3153, 0.6994, 0.8225], ["O", "4e", 0.0835, 0.2165, 0.3788], ["O", "4e", 0.2111, 0.7374, 0.2422], ["O", "4e", 0.2481, 0.1831, 0.0381], ["O", "4e", 0.3084, 0.0165, 0.4053], ["O", "4e", 0.4399, 0.6889, 0.3282]], "relaxed_in": "r²SCAN", "starting_structure": "a calculated one from the Materials Project"}, "values": {"sites": {"Ba1": {"Vzz_1e21_V_per_m2": -12.5, "asymmetry": 0.81, "isotope": "137Ba", "quadrupole_coupling_size_MHz": 71.5, "highest_NQR_line_MHz": 39.5}, "Ba2": {"Vzz_1e21_V_per_m2": 12.6, "asymmetry": 0.51, "isotope": "137Ba", "quadrupole_coupling_size_MHz": 71.7, "highest_NQR_line_MHz": 37.4}, "B1": {"Vzz_1e21_V_per_m2": 2.55, "asymmetry": 0.58, "Vzz_axis": "at 88° to its shortest bond (to O)", "isotope": "11B", "quadrupole_coupling_size_MHz": 2.5, "highest_NQR_line_MHz": 1.32}, "B2": {"Vzz_1e21_V_per_m2": 2.53, "asymmetry": 0.57, "Vzz_axis": "at 88° to its shortest bond (to O)", "isotope": "11B", "quadrupole_coupling_size_MHz": 2.48, "highest_NQR_line_MHz": 1.3}, "O1": {"Vzz_1e21_V_per_m2": -5.71, "asymmetry": 0.58, "isotope": "17O", "quadrupole_coupling_size_MHz": 3.54, "highest_NQR_line_MHz": 1.0}, "O2": {"Vzz_1e21_V_per_m2": -5.96, "asymmetry": 0.49, "isotope": "17O", "quadrupole_coupling_size_MHz": 3.69, "highest_NQR_line_MHz": 1.06}, "O3": {"Vzz_1e21_V_per_m2": -6.52, "asymmetry": 0.38, "isotope": "17O", "quadrupole_coupling_size_MHz": 4.04, "highest_NQR_line_MHz": 1.18}, "O4": {"Vzz_1e21_V_per_m2": 8.45, "asymmetry": 0.56, "isotope": "17O", "quadrupole_coupling_size_MHz": 5.23, "highest_NQR_line_MHz": 1.49}, "O5": {"Vzz_1e21_V_per_m2": -6.12, "asymmetry": 0.44, "isotope": "17O", "quadrupole_coupling_size_MHz": 3.79, "highest_NQR_line_MHz": 1.1}}}, "ground_state": {"method": "r²SCAN", "program": "dft", "energy_above_hull_meV_per_atom": 11, "magnetic_order": "none"}, "notes_on_the_results": {"notes": ["By Löwdin's projections, B1's p orbital along the axis of Vzz holds 0.55 electrons, and the two across it 0.64 each on average; B2's p orbital along the axis of Vzz holds 0.56 electrons, and the two across it 0.64 each on average. These counts move charge from anions to cations, so they compare only between sites with like neighbours, and to about 0.03 electron. In our tests an imbalance of under 0.2 electron followed the gradient poorly.", "Where the asymmetry is near 1, Vzz's sign and axis say little.", "The remaining notes are on the crystal's structure and ground state.", "Another structure of this formula, one from the Materials Project in space group P2_1/c too but with its atoms arranged differently, lies 6 meV per atom below the crystal."]}, "run_times": {"this_property": ["r²SCAN single point with electric field gradients (36 atoms, 72 k-points): 17 s on 16 vCPUs (AMD EPYC).", "r²SCAN single point (36 atoms, 72 k-points): 27 s on 16 vCPUs (AMD EPYC).", "Together these used 12 vCPU-minutes."]}}